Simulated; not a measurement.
{"formula": "Ba2ZnF6", "space_group": "I4/mmm", "property": "point defect", "of": {"defect": "Er on Ba's site"}, "method": {"name": "r²SCAN supercell at one k-point, searched from several starting structures in PBEsol, corrected for its size, and set against HSE06's band edges, with the 4f electrons of Er held in the core, as many as Er³⁺ has", "program": "VASP 6.6.1, with our DFT code for the band edges and the permittivity, and pydefect 0.10.1 for the correction", "known_error": "This sort of defect wasn't checked systematically, but donors' levels deeper than 0.1 eV were 0.4 eV from measured ones on average, and anion vacancies' 0.6 eV; any level at which the 4f shell of Er gains or loses an electron is missing, and so is any charge that needs one; formation energies were 0.5 eV off for Schottky and Frenkel pairs, nearly all in halides, and a like calculation of neutral oxygen vacancies was 0.8 eV off."}, "notes": ["Charges from +1 to −1 were calculated, in a supercell of 81 atoms whose images lie 11.8 Å apart. There, at one mean-value k-point, away from Γ, VASP relaxed 14 defect structures with PBEsol, and then, with r²SCAN, the best at each charge that the defect held. A relaxation stops, often at its first step in the second functional, once it is predicted to gain under 4 meV more in the first or 8 meV in the second, and that gain is counted. One that runs out of steps may have up to 50 meV left. The size correction (after Kumagai and Oba) uses a static permittivity of 14.6 to 15.9 by axis.", "This Er has its usual valence at a charge of +1, so at −1 the last electrons may be trapped on the host's atoms beside it. Only the nearest neighbours are listed, so longer bonds may be left out. HSE06 often makes so wide a gap too narrow, by a few tenths of an eV or, in the widest, by over 2 eV, so levels may lie further from one edge or both than is given, and one just inside the true gap may be missed. The edges' error also passes into the formation energies of charged states, and of those with a shallow or localised carrier.", "The remaining notes are on the crystal's structure and ground state.", "The gap of a halide in r²SCAN is typically 25 to 35% too narrow, by our tests."], "caution": "Some of these results are doubtful; see the notes after them.", "structure": {"cell": {"a": 4.122, "c": 15.965}, "sites": [["Ba", "4e", 0, 0, 0.3496], ["Zn", "2a", 0, 0, 0], ["F", "4c", 0, 0.5, 0], ["F", "4d", 0, 0.5, 0.25], ["F", "4e", 0, 0, 0.1212]], "relaxed_in": "r²SCAN", "starting_structure": "a calculated one from the Materials Project"}, "values": {"host_band_gap_eV": 7.33, "stable_charges": [1, -1], "transition_levels": [{"charges": "+1/-1", "above_valence_band_eV": 5.38, "below_conduction_band_eV": 1.96}], "formation_energy_with_fermi_level_at_valence_band_top_eV": {"+1": -3.98, "-1": 6.77}, "formation_energy_with_fermi_level_in_mid_gap_eV": -0.31, "growth_for_these_energies": {"favours_the_defect": "most", "chemical_potentials_from_elements_at_0_K_eV": {"Er": -6.62, "Ba": -4.64}, "in_equilibrium_with": ["elemental Zn", "solid BaF₂ from the Materials Project", "solid Ba₆Zn₇F₂₆ from the Materials Project", "solid Ba₄Er₃F₁₇ from the Materials Project"]}}, "ground_state": {"method": "r²SCAN", "program": "our DFT code", "energy_above_hull_meV_per_atom": 4, "magnetic_order": "none"}, "notes_on_the_results": {"notes": ["Aligned by the mean electrostatic potential, HSE06's valence-band top lies 1.30 eV below r²SCAN's, and its conduction-band bottom 0.38 eV above r²SCAN's, whose gap is 5.65 eV with the supercell's settings. Unless it is said below, a deep level stays put while those edges move, so its depth changes by that edge's shift.", "The level (+1/−1) takes more than one electron at once (negative U), and there the charge 0 lies 0.52 eV higher with its electron self-trapped (and its self-interaction taken out).", "At a charge of +1, it has 8 F at 2.21 to 2.35 Å, where Ba had 12 F at 2.60 to 3.16 Å (of which 4 F are now 4.01 Å away), and lies 0.5 Å off the site, and 4 F atoms have moved 0.8 to 0.9 Å towards the defect's site. At a charge of −1, it has 7 F at 2.11 to 2.41 Å, where Ba had 12 F at 2.60 to 3.16 Å (of which 5 F are now 3.35 to 4.38 Å away), and lies 0.6 Å off the site, and one F atom has moved 3.0 Å off its site.", "These energies put the crystal 4 meV per atom above its competing phases of other formulas, which is within the functional's error, so it is taken as level with them, which narrows the chemical potentials' range or fixes them.", "At a charge of −1 at least one starting structure didn't settle, or rearranged the whole cell, and is left out. The 4f electrons of Er are held in the core, so any band edge, level or trapping that they would bring is left out.", "These further numbers aren't settled. The distortion that traps the electron costs 2.71 eV, so that its light would peak at 3.19 eV.", "With the Fermi level at the valence-band top, the formation energy is 1.92 eV at a charge of 0. By these runs that charge is never stable.", "F₂ is taken as no richer than at 1000 K and 1 bar, and all else is at 0 K. With the Fermi level less than 3.98 eV above the valence-band top, or less than 0.56 eV below the conduction-band bottom, its energy is below zero, so it would form until it had pushed the Fermi level back.", "Another form of this crystal is 5 meV per atom lower, so this one may be unstable to a distortion that this supercell can't hold."]}, "run_times": {"this_property": ["Our DFT code, r²SCAN single point (9 atoms, 64 k-points): 5 s on 4 vCPUs (AMD EPYC).", "Our DFT code, HSE06 single point with band energies (9 atoms, 75 k-points, bands at 1 k-point): 26 s on 16 vCPUs (AMD EPYC).", "Our DFT code, r²SCAN single point with band energies (9 atoms, 147 k-points, bands at 4 k-points): 6 s on 4 vCPUs (AMD EPYC).", "Our DFT code, r²SCAN DFPT Γ-point phonons, permittivity and Born charges with their ground state (9 atoms, 64 k-points, further k-points of its own for the field's response): 30 s on 4 vCPUs (AMD EPYC).", "pydefect, finite-size charge corrections, 22 runs: 2 to 3 s each on 4 vCPUs (AMD EPYC), summing to 59 s.", "Its runs, timed or not, include those on the perfect crystal, and any on an element, but not those behind its hull of competing phases."]}}